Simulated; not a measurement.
{"formula": "BaIrGa", "space_group": "P6_3/mmc", "property": "relaxed structure and formation energy", "method": {"name": "r²SCAN", "program": "our DFT code", "known_error": "On alloys and other crystals with few anions or none in our tests, it missed measured formation enthalpies by 0.05 eV per atom and volumes by 1.5% on average. Its competing phases and elements may have used any of our builds. Put on one zero, their energies agreed within 0.13 meV per atom in nine of ten, but about one magnetic run in fifty ended in another state."}, "notes": ["A learned potential took the relaxation's first steps, and DFT finished it. No distortion of lower symmetry was looked for, except any that an order of spins or orbitals brings, so the crystal may be unstable against one.", "The values with spin–orbit coupling rest on a further run, with no atom moved. All the others leave it out. In our tests on six compounds, our DFT code and VASP differed by 0.01 eV per atom on average in the coupling's effect on the formation energy.", "The hull is built from a list of measured and predicted phases of these elements, in the same method. Most of those were relaxed by a learned potential and then loosely by DFT, which in a few left the potential's cell as it was.", "In our tests the cohesive energies of 22 transition metals missed by 0.4 eV per atom on average, and a compound carries its elements' errors in proportion.", "The states at the Fermi level are averaged over about 0.1 eV.", "The formation energy is relative to bcc Ba, fcc Ir and α-Ga."], "structure": {"cell": {"a": 4.279, "c": 9.798}, "sites": [["Ba", "2a", 0, 0, 0], ["Ir", "2c", "1/3", "2/3", 0.25], ["Ga", "2d", "1/3", "2/3", 0.75]], "relaxed_in": "r²SCAN", "before_relaxation": {"source": "a calculated one from the Alexandria database", "space_group": "P6_3/mmc", "cell": {"a": 4.333, "c": 9.791}, "sites": [["Ba", "2a", 0, 0, 0], ["Ir", "2c", "1/3", "2/3", 0.25], ["Ga", "2d", "1/3", "2/3", 0.75]]}}, "values": {"formation_energy_eV_per_atom": -0.505, "energy_above_hull_meV_per_atom": 61, "cohesive_energy_eV_per_atom": 4.51, "band_gap_eV": 0.0, "states_at_fermi_level_per_eV_per_atom": 0.37, "unenhanced_sommerfeld_coefficient_mJ_per_K2_per_mol_of_atoms": 0.88, "density_g_per_cm3": 8.54, "volume_Å3_per_atom": 25.89, "magnetic_order": "none", "formation_energy_with_spin_orbit_eV_per_atom": -0.482, "band_gap_with_spin_orbit_eV": 0.0, "states_at_fermi_level_with_spin_orbit_per_eV_per_atom": 0.38, "dimensions_of_bonding": 3, "is_polar": false, "nearest_neighbours_Å": {"Ir–Ga": 2.47, "Ba–Ir": 3.48}, "neighbours": {"Ba": "6 Ir at 3.48 Å, 6 Ga at 3.48 Å and 6 Ba at 4.28 Å", "Ir": "3 Ga at 2.47 Å and 6 Ba at 3.48 Å", "Ga": "3 Ir at 2.47 Å and 6 Ba at 3.48 Å"}, "lowest_mixture_of_other_formulas": [{"formula": "BaIr2Ga2", "space_group": "Fddd", "share_of_atoms": 0.556, "formation_energy_eV_per_atom": -0.648, "structure_is_from": "OQMD"}, {"formula": "Ba2IrGa", "space_group": "R3m", "share_of_atoms": 0.444, "formation_energy_eV_per_atom": -0.464, "structure_is_from": "OQMD"}], "energy_above_that_mixture_meV_per_atom": 61}, "notes_on_the_results": {"notes": ["Another structure of this formula, one from Alexandria in space group P4/nmm, lies 52 meV per atom below the crystal. That structure has a formation energy of −0.557 eV per atom and 27.0 Å³ per atom, and is listed with 6 atoms in its primitive cell. On its own mesh of k-points, that structure's gap is 0.1 eV in r²SCAN (a full calculation, which looks between those k-points, may find it up to 1 eV narrower, or closed).", "No lower state came from starting with parallel spins."]}, "run_times": {"relaxation_and_ground_state": ["The learned potential PET-MAD, first guess at the structure, which DFT may not use (6 atoms): 13 s on 4 vCPUs (AMD EPYC).", "Our DFT code, r²SCAN single point, 5 runs (6 atoms): from 7 s (256 k-points, light settings) to 13 s (720 k-points) on 4 vCPUs (Intel Xeon), summing to 51 s.", "Our DFT code, r²SCAN relaxation (6 atoms, 324 k-points, 5 steps): 20 s on 4 vCPUs (Intel Xeon).", "Our DFT code, r²SCAN relaxation (6 atoms, 720 k-points, 4 steps): 11 s on 16 vCPUs (Intel Xeon).", "Our DFT code, r²SCAN single point with band energies (6 atoms, 324 k-points, bands at 128 k-points): 21 s on 4 vCPUs (Intel Xeon).", "Our DFT code, r²SCAN single point with density of states (6 atoms, 147 k-points, 1,176-point k-mesh for the density of states): 20 s on 4 vCPUs (Intel Xeon).", "Our DFT code, r²SCAN+SOC single point with density of states (6 atoms, 147 k-points, 1,176-point k-mesh for the density of states): 15 s on 16 vCPUs (Intel Xeon).", "Together these used 15 vCPU-minutes."]}}